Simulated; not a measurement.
{"material": "amorphous Ga₀.₈Si₀.₂O₁.₆ on 4H-SiC", "family": "amorphous insulators on GaN and silicon carbide", "design": {"channel": "4H-SiC", "host": "Ga", "guest": "Si", "share": 0.2, "nitrogen": 0}, "what": "one cell of amorphous Ga₀.₈Si₀.₂O₁.₆", "formula": "Ga36O72Si9", "method": "Quenched from the melt with the learned potential PET-MAD, which also gave the vibrations, and relaxed with its cell in r²SCAN (our DFT code). The gap with vibrations is from one snapshot, so its difference from the gap at rest is noisy. A gap is at Γ. It passes over one filled level for every 20 anions, and up to as many empty ones that are spread over fewer than ten atoms. The optical permittivity is from r²SCAN in VASP.", "check_against_measurements": {"summary": "Barriers for holes were compared with 18 photoemission values from three groups, mostly of simple oxides on GaN. A change of insulator within one group's values was 0.63 eV off, against 1.03 eV for predicting no change, but among the metal oxides alone it was hardly better than predicting no change. Barriers for electrons failed the same check (1.6 eV off, no better than no change), and oxynitrides, the interface's own dipole and the other properties are unchecked.", "properties": {"barrier for holes": {"bar": "missed, with an error in a change of 0.63 eV, where 0.5 was allowed and predicting no change gives 1.03", "least_change_taken_as_resolved": "0.65 eV"}}, "failed": {"barrier for electrons": "an error in a change of 1.63 eV, against a bar of 0.50 and 1.60 for predicting no change"}}, "known_limit": "Against 12 measured cases on GaN and SiC, ten of this method's conduction edges were within about 0.8 eV, as often high as low. MgO's was about 3 eV too low, and that of an oxide of Al and Ti 1.5 eV too high. So a change in the barrier for electrons between insulators was no better than predicting none.", "caveats": ["By our own rule, a cell is partly crystallised if its cations' strongest Bragg peak is over half a perfect crystal's. Glassy ones have 0.15 to 0.4 of it, and some lie between.", "The hybrid's gaps of these glasses can miss those of real films by about 2 eV either way. Silica's is 9.9 eV against a measured 8.9 (Afanas'ev and Stesmans, 2000), and MgO's barriers on GaN are 2.3 eV for holes and 0.1 for electrons, against a measured 1.2 and 2.8 (Supardan and colleagues, 2019)."], "quench_ps": 13.8, "partly_crystallised": false, "density_g_cm3": 4.195, "optical_permittivity_zz": 2.973, "gap_ev": {"r2scan": 2.971, "hse06": 4.144, "dielectric_dependent_pbe0": 5.775, "dielectric_dependent_pbe0_with_vibrations": 5.446}, "cations": {"Ga": {"anions_around": 4.361, "median_bond_angstrom": 1.881}, "Si": {"anions_around": 4.0, "median_bond_angstrom": 1.629}}, "largest_force_left_ev_angstrom": 0.04, "structure_from_learned_potential": {"lattice_angstrom": [[11.746, 0.0, 0.0], [0.0, 11.746, 0.0], [0.0, 0.0, 11.746]], "sites_fractional": [["Ga", 0.8414, 0.6767, 0.1542], ["O", 0.5061, 0.8794, 0.4306], ["Ga", 0.1505, 0.0179, 0.8166], ["O", 0.1697, 0.3353, 0.7153], ["O", 0.3023, 0.0451, 0.7967], ["O", 0.0401, 0.1417, 0.1333], ["O", 0.0423, 0.7271, 0.5026], ["Ga", 0.5035, 0.729, 0.4623], ["O", 0.7172, 0.8729, 0.7361], ["Ga", 0.3297, 0.8105, 0.1707], ["O", 0.0066, 0.5416, 0.6737], ["O", 0.7162, 0.924, 0.4863], ["O", 0.1833, 0.9134, 0.9299], ["O", 0.5542, 0.7323, 0.6186], ["Ga", 0.5706, 0.6605, 0.207], ["O", 0.4323, 0.5893, 0.5214], ["O", 0.7507, 0.3272, 0.4999], ["O", 0.7969, 0.105, 0.6239], ["O", 0.3626, 0.9559, 0.5864], ["O", 0.6955, 0.7072, 0.1329], ["O", 0.7386, 0.2997, 0.242], ["O", 0.3893, 0.3595, 0.0656], ["O", 0.9693, 0.3271, 0.2927], ["O", 0.5801, 0.0958, 0.4396], ["O", 0.9338, 0.2738, 0.6977], ["Ga", 0.2437, 0.2047, 0.3949], ["Si", 0.6728, 0.4326, 0.7921], ["O", 0.7804, 0.4937, 0.3322], ["Ga", 0.0522, 0.5731, 0.5196], ["Ga", 0.5545, 0.8495, 0.7197], ["Si", 0.3017, 0.6258, 0.5583], ["O", 0.8888, 0.2722, 0.9735], ["Ga", 0.3021, 0.3826, 0.7683], ["O", 0.6988, 0.301, 0.7506], ["O", 0.1995, 0.7372, 0.1246], ["O", 0.6056, 0.6554, 0.3656], ["Ga", 0.53, 0.2418, 0.8138], ["Ga", 0.9979, 0.659, 0.7716], ["O", 0.4717, 0.6141, 0.8107], ["O", 0.2533, 0.939, 0.2509], ["O", 0.1775, 0.3147, 0.9782], ["Ga", 0.7626, 0.1638, 0.9505], ["Ga", 0.8277, 0.0365, 0.4807], ["O", 0.6231, 0.1241, 0.8608], ["Ga", 0.725, 0.452, 0.1898], ["O", 0.1238, 0.1033, 0.3477], ["O", 0.0727, 0.5466, 0.3124], ["O", 0.2895, 0.6469, 0.6951], ["Ga", 0.9588, 0.7991, 0.3925], ["O", 0.8425, 0.5054, 0.1013], ["Ga", 0.159, 0.7653, 0.9753], ["O", 0.0625, 0.1364, 0.8736], ["O", 0.1416, 0.4988, 0.1011], ["Ga", 0.3616, 0.0919, 0.6567], ["Ga", 0.7945, 0.81, 0.6132], ["Ga", 0.7902, 0.2665, 0.6285], ["Ga", 0.3516, 0.9144, 0.9109], ["Ga", 0.3353, 0.0562, 0.1659], ["Ga", 0.0341, 0.8697, 0.624], ["O", 0.8538, 0.7173, 0.3145], ["O", 0.0847, 0.6551, 0.8955], ["Ga", 0.4252, 0.3082, 0.5593], ["Ga", 0.143, 0.4823, 0.9542], ["Ga", 0.8732, 0.4293, 0.9669], ["O", 0.409, 0.4239, 0.6637], ["O", 0.9185, 0.9054, 0.5184], ["O", 0.8753, 0.1364, 0.3756], ["O", 0.3026, 0.1964, 0.542], ["O", 0.3538, 0.14, 0.3], ["O", 0.1814, 0.8462, 0.6676], ["O", 0.0426, 0.0154, 0.6979], ["O", 0.7716, 0.4874, 0.8667], ["O", 0.5692, 0.9907, 0.6361], ["O", 0.3077, 0.7356, 0.9111], ["O", 0.5817, 0.5021, 0.146], ["O", 0.175, 0.9307, 0.4671], ["O", 0.4314, 0.7184, 0.2333], ["Ga", 0.755, 0.6302, 0.4065], ["O", 0.4857, 0.8881, 0.8464], ["Si", 0.0677, 0.4131, 0.3533], ["Si", 0.6745, 0.2095, 0.1541], ["Si", 0.3104, 0.271, 0.9966], ["O", 0.6464, 0.5043, 0.6804], ["O", 0.8293, 0.0722, 0.8408], ["Si", 0.2611, 0.8725, 0.5582], ["Si", 0.5835, 0.9724, 0.4946], ["O", 0.558, 0.3967, 0.8713], ["O", 0.0323, 0.8992, 0.2994], ["O", 0.2057, 0.544, 0.5153], ["O", 0.0079, 0.4447, 0.8815], ["O", 0.9817, 0.7077, 0.1095], ["O", 0.3026, 0.1448, 0.0463], ["O", 0.3787, 0.9281, 0.0742], ["O", 0.9339, 0.7858, 0.7165], ["O", 0.7523, 0.1129, 0.0972], ["Ga", 0.9896, 0.1651, 0.273], ["Ga", 0.5141, 0.5762, 0.6639], ["O", 0.6523, 0.2975, 0.045], ["O", 0.7978, 0.6748, 0.5451], ["Si", 0.1459, 0.9641, 0.3368], ["O", 0.2766, 0.5102, 0.8675], ["Ga", 0.0926, 0.6206, 0.1748], ["O", 0.309, 0.7549, 0.5008], ["Ga", 0.9504, 0.1279, 0.7603], ["Ga", 0.5322, 0.4021, 0.033], ["Ga", 0.5006, 0.1896, 0.3463], ["Ga", 0.0313, 0.3937, 0.7288], ["O", 0.5562, 0.1674, 0.2044], ["O", 0.4761, 0.2009, 0.6723], ["O", 0.1822, 0.3394, 0.3553], ["O", 0.4729, 0.322, 0.4176], ["Ga", 0.0428, 0.2193, 0.0039], ["Si", 0.3382, 0.633, 0.8247], ["O", 0.9988, 0.4325, 0.4744], ["Ga", 0.7012, 0.0347, 0.743], ["Ga", 0.8308, 0.3435, 0.375], ["O", 0.369, 0.2704, 0.8657]]}, "structure_after_r2scan": {"lattice_angstrom": [[11.703, -0.446, 0.089], [-0.446, 11.207, -0.092], [0.089, -0.092, 11.836]], "sites_fractional": [["Ga", 0.835, 0.6898, 0.1438], ["O", 0.499, 0.8779, 0.4289], ["Ga", 0.1306, 0.0104, 0.8292], ["O", 0.2032, 0.3435, 0.7088], ["O", 0.2868, 0.0447, 0.8077], ["O", 0.0493, 0.1479, 0.1289], ["O", 0.03, 0.7164, 0.5088], ["Ga", 0.5082, 0.7232, 0.4536], ["O", 0.6963, 0.8475, 0.756], ["Ga", 0.3325, 0.8076, 0.1484], ["O", 0.0046, 0.5179, 0.6777], ["O", 0.7078, 0.9783, 0.427], ["O", 0.1286, 0.9265, 0.9563], ["O", 0.5791, 0.7289, 0.5983], ["Ga", 0.5775, 0.6764, 0.1965], ["O", 0.425, 0.5837, 0.5221], ["O", 0.7401, 0.292, 0.5017], ["O", 0.8077, 0.0939, 0.6366], ["O", 0.3691, 0.9273, 0.619], ["O", 0.6989, 0.7414, 0.118], ["O", 0.7101, 0.2737, 0.247], ["O", 0.3916, 0.3952, 0.0734], ["O", 0.9516, 0.34, 0.2636], ["O", 0.5257, 0.109, 0.4639], ["O", 0.9469, 0.2632, 0.6872], ["Ga", 0.2346, 0.1962, 0.4085], ["Si", 0.7101, 0.4739, 0.8072], ["O", 0.7701, 0.4708, 0.3459], ["Ga", 0.0429, 0.5604, 0.5319], ["Ga", 0.536, 0.8418, 0.7144], ["Si", 0.2913, 0.61, 0.551], ["O", 0.886, 0.2743, 0.9929], ["Ga", 0.3272, 0.3969, 0.7805], ["O", 0.7124, 0.3475, 0.7378], ["O", 0.203, 0.714, 0.1001], ["O", 0.6067, 0.658, 0.3526], ["Ga", 0.5524, 0.2649, 0.8145], ["Ga", 0.9613, 0.6151, 0.7941], ["O", 0.4644, 0.6772, 0.7809], ["O", 0.2769, 0.9357, 0.2433], ["O", 0.1938, 0.3284, 0.9823], ["Ga", 0.7693, 0.1527, 0.9558], ["Ga", 0.8407, 0.04, 0.4826], ["O", 0.6463, 0.149, 0.8495], ["Ga", 0.7219, 0.4368, 0.204], ["O", 0.1246, 0.0807, 0.3419], ["O", 0.0933, 0.5472, 0.3012], ["O", 0.2728, 0.6268, 0.6876], ["Ga", 0.9559, 0.7907, 0.3969], ["O", 0.8251, 0.5157, 0.1058], ["Ga", 0.1055, 0.7748, 0.9894], ["O", 0.0587, 0.1513, 0.8622], ["O", 0.0562, 0.4919, 0.0746], ["Ga", 0.3626, 0.0809, 0.6691], ["Ga", 0.7538, 0.7295, 0.6669], ["Ga", 0.8007, 0.2677, 0.6317], ["Ga", 0.3616, 0.9339, 0.9025], ["Ga", 0.364, 0.0692, 0.1668], ["Ga", 0.0085, 0.8423, 0.6283], ["O", 0.8555, 0.7058, 0.3033], ["O", 0.0811, 0.6462, 0.8903], ["Ga", 0.4467, 0.297, 0.5651], ["Ga", 0.1507, 0.494, 0.949], ["Ga", 0.9132, 0.4408, 0.9974], ["O", 0.453, 0.4257, 0.6819], ["O", 0.9306, 0.9124, 0.5035], ["O", 0.9011, 0.1574, 0.3851], ["O", 0.3074, 0.1899, 0.5493], ["O", 0.3421, 0.17, 0.2989], ["O", 0.1623, 0.8343, 0.6586], ["O", 0.0273, 0.9902, 0.7097], ["O", 0.8306, 0.5223, 0.8675], ["O", 0.593, 0.979, 0.6237], ["O", 0.2924, 0.7765, 0.8818], ["O", 0.5936, 0.5095, 0.1595], ["O", 0.2139, 0.9436, 0.4626], ["O", 0.4334, 0.7163, 0.2059], ["Ga", 0.749, 0.62, 0.3995], ["O", 0.4958, 0.9412, 0.8265], ["Si", 0.0509, 0.4139, 0.3416], ["Si", 0.6455, 0.1852, 0.1501], ["Si", 0.3232, 0.2884, 0.0044], ["O", 0.6736, 0.5784, 0.7244], ["O", 0.8281, 0.0496, 0.8522], ["Si", 0.2567, 0.8611, 0.5612], ["Si", 0.5823, 0.9852, 0.4839], ["O", 0.5987, 0.4311, 0.8895], ["O", 0.0721, 0.8443, 0.3005], ["O", 0.1918, 0.5178, 0.5091], ["O", 0.0267, 0.4158, 0.8763], ["O", 0.983, 0.7242, 0.0976], ["O", 0.3208, 0.1573, 0.0508], ["O", 0.384, 0.9361, 0.0584], ["O", 0.9083, 0.7459, 0.7269], ["O", 0.7216, 0.0906, 0.0901], ["Ga", 0.0171, 0.1806, 0.2727], ["Ga", 0.5204, 0.5816, 0.662], ["O", 0.6192, 0.2824, 0.0542], ["O", 0.7995, 0.6731, 0.532], ["Si", 0.1695, 0.9456, 0.3337], ["O", 0.2955, 0.534, 0.8775], ["Ga", 0.0808, 0.6243, 0.1714], ["O", 0.2932, 0.7413, 0.4947], ["Ga", 0.9403, 0.1114, 0.7538], ["Ga", 0.541, 0.4178, 0.0411], ["Ga", 0.4905, 0.2026, 0.3503], ["Ga", 0.0585, 0.3758, 0.7287], ["O", 0.5274, 0.1273, 0.2096], ["O", 0.4823, 0.1988, 0.6849], ["O", 0.1399, 0.3084, 0.3517], ["O", 0.4874, 0.3442, 0.4269], ["Ga", 0.0457, 0.2244, 0.9997], ["Si", 0.327, 0.6641, 0.8099], ["O", 0.9758, 0.4287, 0.4579], ["Ga", 0.6983, 0.0177, 0.7503], ["Ga", 0.8263, 0.3128, 0.3763], ["O", 0.3951, 0.2928, 0.8778]]}, "run_times": ["r²SCAN and HSE06 on the channel's crystal in our DFT code (8 atoms): 8 s on 16 vCPUs (Intel Xeon).", "melt, quench and vibrations of the glass with PET-MAD, 6 runs (117 atoms): 2,373 to 4,207 s each on 4 vCPUs (AMD EPYC).", "r²SCAN relaxation of the glass in our DFT code, 6 runs (117 atoms): 227 to 546 s each on 16 vCPUs (AMD EPYC, Intel Xeon).", "levels of the glass in our DFT code, once with HSE06 and twice with dielectric-dependent PBE0, 6 runs (117 atoms): 322 to 567 s each on 16 vCPUs (AMD EPYC).", "melt and quench of the insulator on the channel with PET-MAD, 10 runs (297 atoms): 1,371 to 3,341 s each on 16 vCPUs (AMD EPYC).", "r²SCAN relaxation of the stack in our DFT code, 10 runs (393 atoms): 191 to 1,178 s each on 16 vCPUs (AMD EPYC, Intel Xeon)."]}